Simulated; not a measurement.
{"formula": "InSe3", "space_group": "P1", "property": "point defect", "of": {"defect": "Se vacancy", "site": ["Se", "1a", 0.2864, 0.4695, 0.6763]}, "method": {"name": "r²SCAN+rVV10 supercell at one k-point, searched from several starting structures in PBEsol, corrected for its size, and set against HSE06's band edges", "program": "VASP 6.6.1, with our DFT code for the band edges and the permittivity, and pydefect 0.10.1 for the correction", "known_error": "Seven anion vacancies' levels were 0.6 eV from measured ones on average; formation energies were 0.5 eV off for Schottky and Frenkel pairs, nearly all in halides, and a like calculation of neutral oxygen vacancies was 0.8 eV off."}, "caution": "Some of these results are doubtful; see the notes after them.", "values": {"stable_charges": null, "transition_levels": null, "formation_energy_with_fermi_level_at_valence_band_top_eV": null, "formation_energy_with_fermi_level_in_mid_gap_eV": null}, "structure": {"cell": {"a": 4.08, "b": 6.962, "c": 8.953, "alpha": 69.69, "beta": 78.94, "gamma": 77.81}, "sites": [["In", "1a", 0, 0, 0], ["In", "1a", 0.4384, 0.7102, 0.3878], ["Se", "1a", 0.03, 0.6368, 0.2178], ["Se", "1a", 0.0359, 0.0206, 0.7051], ["Se", "1a", 0.2864, 0.4695, 0.6763], ["Se", "1a", 0.3289, 0.1021, 0.3473], ["Se", "1a", 0.3964, 0.2156, 0.0603], ["Se", "1a", 0.8138, 0.7211, 0.724]], "relaxed_in": "r²SCAN+rVV10", "starting_structure": "a calculated one from the Alexandria database"}, "ground_state": {"method": "r²SCAN+rVV10", "program": "our DFT code", "energy_above_hull_meV_per_atom": 63, "magnetic_order": "none"}, "notes_on_the_results": {"notes": ["Charges from +2 to −2 were calculated, in a supercell of 48 atoms whose images lie 10.9 Å apart. There, at one mean-value k-point, away from Γ, VASP relaxed 18 defect structures with PBEsol, and then, with r²SCAN+rVV10, the best at each charge that the defect held. A relaxation stops, often at its first step in the second functional, once it is predicted to gain under 4 meV more in the first or 8 meV in the second, and that gain is counted. One that runs out of steps may have up to 50 meV left. The size correction (after Kumagai and Oba) uses a static permittivity of 9.1 to 15.0 by axis. Of three sites it is on the one that is lowest at a charge of 0, by 0.01 and 1.35 eV in PBEsol. Its other charges were started only there, and on another site its levels may differ. Of the six sites that Se has, only three were calculated.", "The band edges are HSE06's, by our DFT code, 1.4 eV apart. Aligned by the mean electrostatic potential, HSE06's valence-band top lies 0.32 eV below r²SCAN+rVV10's, and its conduction-band bottom 0.23 eV above r²SCAN+rVV10's, whose gap is 0.90 eV with the supercell's settings. Unless it is said below, a deep level stays put while those edges move, so its depth changes by that edge's shift.", "The defect's levels aren't settled, since at a charge of +2 the whole cell rearranged. Started from the same rearrangement, the perfect supercell gains nothing that matters in PBEsol, so the rearrangement is the defect's own, and reaches too far for this cell.", "The study goes on without counting those runs of the defect, so none of the numbers below is settled. That leaves no calculated state at a charge of +2, though one there may be stable. It may lie far lower, so any formation energy below may be far too high, and any charge beyond those that were calculated is a guess. As the Fermi level rises through the gap, the defect's charge goes from 0 to −2. (0/−2) lies 1.14 eV above the valence-band top and 0.31 eV below the conduction-band bottom. It takes more than one electron at once (negative U), and there the charge −1 lies 0.12 eV higher.", "At a charge of 0, one Se atom nearby moves 1.1 Å, to lie between two empty sites, and then has 1 Se at 2.39 Å and 1 In at 2.61 Å. At a charge of −2, one Se atom nearby moves 2.1 Å, into the empty site (so that the vacancy is then on that atom's site), and then has 2 In at 2.54 to 2.77 Å and 1 Se at 3.05 Å.", "Formation energy, not settled: 0.70 eV with the Fermi level in mid-gap (0.70 eV at the valence-band top and 0.07 eV at the conduction-band bottom), under the conditions of growth that favour the defect most, with a chemical potential, counted from the element at 0 K, of 0.00 eV for Se, in equilibrium with elemental Se. These energies put the crystal 63 meV per atom above its competing phases of other formulas, so it is taken as level with them, which narrows the chemical potentials' range or fixes them.", "At a charge of −2 the defect can capture a hole from the valence-band top, which frees 1.01 eV. Its luminescence isn't settled, since its levels aren't, so these numbers are only for information. The atoms then move, by 9.7 amu^½ Å in mass-weighted distance, and give 0.47 eV to phonons, so the emission peaks at 0.54 eV. Of that relaxation, 0.04 eV is the correction for the cell's size, mostly for the ions' polarisation beyond it. The motion and its forces are only those within the cell. By the forces that set off that motion, the phonons' mean energy is 9 meV, and so the Huang–Rhys factor is 52. That makes the band 0.15 eV wide at half its height in the cold, and 0.37 eV at 300 K. The two states' parabolas cross 0.16 eV up, which is the classical barrier to capture without light. Any error in HSE06's gap passes into these energies. This capture is at the level (−1/−2), 1.01 eV above the valence-band top and 0.44 eV below the conduction-band bottom. That isn't among the levels above, since the state at a charge of −1 misses being stable by 0.12 eV where it comes nearest. In that state, with one unpaired electron and 77% of the atoms' spin on two Se, one Se atom nearby moves 1.6 Å, to lie between two empty sites, and then has 2 In at 2.56 to 3.02 Å and 1 Se at 2.90 Å.", "At a charge of +2 at least one starting structure didn't settle, or rearranged the whole cell, and is left out.", "These further numbers aren't settled. A state at a charge of +2 isn't counted, since the whole cell rearranged. If it is counted, then by r²SCAN+rVV10's own states, at +2, +1, 0, −1 and −2, the uncounted state at a charge of +2 misses being stable by 0.70 eV. A carrier in a wide orbital is counted from its band edge there, and moves with it from r²SCAN to HSE06. The energy of so spread a hole depends on the cell. At its one k-point, the perfect crystal's highest filled level lies 0.14 eV below the valence-band top.", "At a charge of −2 the vacancy has moved from the site that is named to a neighbouring one, which may be of another kind. Only the nearest neighbours are listed, so longer bonds may be left out.", "The remaining notes are on the crystal's structure and ground state.", "At its size, the gap in r²SCAN+rVV10 is typically 20 to 40% too narrow, by our tests, and can be under half the real one."]}, "run_times": {"this_property": ["Our DFT code, r²SCAN single point, 2 runs (8 atoms): 11 s (48 k-points) and 47 s (160 k-points) on 4 vCPUs (Intel Xeon).", "Our DFT code, r²SCAN single point with band energies, 4 runs (8 atoms): from 12 s (48 k-points, bands at 47 k-points) to 39 s (48 k-points, bands at 153 k-points) on 4 vCPUs, summing to 95 s.", "Our DFT code, HSE06 single point with band energies (8 atoms, 84 k-points, bands at 6 k-points): 4.4 min on 16 vCPUs (AMD EPYC).", "Our DFT code, r²SCAN DFPT Γ-point phonons, permittivity and Born charges with their ground state (8 atoms, 112 k-points, further k-points of its own for the field's response): 8 s on one H100 GPU.", "pydefect, finite-size charge corrections, 18 runs: 1 to 4 s each on 4 vCPUs (AMD EPYC), summing to 42 s.", "Its runs, timed or not, include those on the perfect crystal, and any on an element, but not those behind its hull of competing phases."]}}